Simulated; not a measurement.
{"formula": "TeO2", "space_group": "P4_12_12", "property": "a calculation that gave no result", "of": {"calculation": "a search for hops in a learned potential", "settings": {"ion": "O", "by": "interstitial"}}, "method": {"name": "a search for hops in a learned potential, for the crystal as relaxed in r²SCAN", "program": "UPET 0.3.1, and the DFT code"}, "notes": ["The remaining notes are on the crystal's structure and ground state.", "The gap in r²SCAN is typically 20 to 30% too narrow, by our tests."], "caution": "Some of these results are doubtful; see the notes after them.", "structure": {"cell": {"a": 4.845, "c": 7.704}, "sites": [["Te", "4a", 0.0299, 0.0299, 0], ["O", "8b", 0.1388, 0.262, 0.184]], "relaxed_in": "r²SCAN", "starting_structure": "a measured one from the Crystallography Open Database"}, "ground_state": {"method": "r²SCAN", "program": "dft", "energy_above_hull_meV_per_atom": 0, "magnetic_order": "none"}, "notes_on_the_results": {"notes": ["No barrier is given for interstitial O, since the search in the learned potential failed to reach the saddle of a hop that may decide the barrier, and a second search, in PET-OMat, gave no sound path either. So DFT had no sound path to calculate. The search ran in the learned potential PET-MAD, in a supercell of 48 atoms that repeats every 9.7 Å, with the crystal's lattice held. The interstitial and its saddles were then relaxed again in a cell of 288 atoms (17.1 Å), whose energies are given. The potential has no notion of charge. The interstitial can rest in several forms. Form A is at (0.21, 0.21, 0.50), with 1 Te at 1.79 Å and 6 O at 2.55 to 2.80 Å. Form B, which is 0.51 eV higher, is at (0.15, 0.49, 0.11), with 1 Te at 2.03 Å and 1 O at 1.45 Å. Form C, which is 0.51 eV higher, is at (0.08, 0.39, 0.25), with 1 Te at 2.10 Å and 1 O at 1.47 Å. Form D, which is 0.68 eV higher, is at (0.26, 0.22, 0.27), with 1 Te at 2.09 Å and 1 O at 1.43 Å. Energies are counted from the interstitial's lowest form. The interstitial's lowest hops are one from form C to form D, in which 2 atoms move together, by 0.89 and 0.87 Å, with its saddle at 1.13 eV; one from form A to form C, in which 2 atoms move together, by 2.81 and 0.87 Å, at 2.01 eV in the smaller cell; one from form D to form D, in which 2 atoms move together, by 2.95 and 0.89 Å, at 2.03 eV in the smaller cell; one from form B to form B, in which 2 atoms move together, by 2.63 and 1.71 Å, at 5.76 eV (1.76 in the smaller cell). A saddle that is given only for the smaller cell couldn't be followed into the larger. Of 36 candidate hops, 4 were followed to a saddle. As the potential relaxes them, without DFT, the hops that it followed to a saddle cross the crystal in all three directions at 2.03 eV, which is at best an upper limit. That figure doesn't count as a value. Halfway along, and roughly relaxed by the potential in the smaller cell, one hop whose saddle wasn't reached lies at 0.50 eV. The search broke down there, so that is no result. Its band had its highest image at 1.57 eV when given up, which is no result either. The search was then repeated with PET-OMat as the potential. As the potential relaxes them, without DFT, the hops that it followed to a saddle cross the crystal in all three directions at 1.17 eV, which is at best an upper limit. That figure doesn't count as a value. Halfway along, and roughly relaxed by the potential in the smaller cell, 2 hops whose saddles weren't reached lie at 0.38 eV and 0.48 eV. The search broke down there, so that is no result. One of their bands had its highest image at 6.77 eV when given up, which is no result either. Every barrier, place, length and energy here, but the perfect crystal's, comes from structures that the learned potential relaxed and DFT didn't. Fixed settings of the search for hops, unless a run says otherwise: BFGS relaxes the defect's forms to 0.015 eV/Å or for 150 steps, whichever comes first. A band starts with 5 to 9 images between its ends, and has springs of 1 eV/Å² and the improved tangent. FIRE moves it to 0.3 eV/Å or for 25 steps, and then, with its top image climbing and looser limits for the others, to 0.04 eV/Å or for 80 steps. A band that passes a resting place is split there. A top image that hasn't settled is then moved on its own, by BFGS. A hop is given up if its ends relax to other places, if over 0.12 eV/Å is left on its top image, or if an atom jumps over 2.2 Å between images. In a larger cell BFGS relaxes each form and saddle to 0.01 eV/Å or for 110 steps, with a saddle kept from moving along its band. Any band still running 120 minutes into the search is stopped, and so is any relaxation at 180 minutes. Within one search, any second potential only recalculates the energies, with no atom moved, and its figures aren't given here.", "In hindsight, the atoms don't move in step in the hop whose moves are 2.95 and 0.89 Å, though they're said to move together. At the top of its path, at least one of them has under a third of the fastest one's pace, for the length of its move."]}, "run_times": {"this_calculation": ["The learned potential PET-MAD, relaxations and nudged elastic bands for an interstitial's hops (49 atoms, at least 4 paths, minima and saddles relaxed again with 289 atoms): 40 min on 16 vCPUs (Intel Xeon).", "The learned potential PET-OMat, relaxations and nudged elastic bands for an interstitial's hops (49 atoms, at least 9 paths, minima and saddles relaxed again with 289 atoms): 54 min on 16 vCPUs (Intel Xeon).", "Together these used 25 vCPU-hours."]}}